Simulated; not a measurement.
{"material": "amorphous Si₆₂B₃₈ oxynitride with 30% N", "nominal_atomic_percent": {"B": 14.76, "N": 18.34, "O": 42.8, "Si": 24.09}, "how_its_cells_were_made": "The learned potential PET-MAD-S 1.6 cooled 6 melts of about 102 atoms (starting temperature 4200 to 4400 K) at 110 to 120 K/ps, with its pressure corrected to DFT's, to 45% of their starting temperature, and then to 300 K in a few ps. VASP, in r²SCAN+rVV10 without spin, then relaxed each glass's atoms and volume at 0 K. Springs kept the hot anions from pairing. So fast a quench leaves more disorder than a real glass has, and the composition may really crystallise or unmix.", "caution": "Some of these results are doubtful; see the notes after them.", "cell": "Number 4 of 6. One cell's values scatter about the glass's.", "atoms_in_the_cell": {"B": 16, "N": 18, "O": 43, "Si": 23}, "structure": {"method": "A learned potential's quench, last relaxed in r²SCAN+rVV10 by our DFT code.", "cubic_cell_side_angstrom": 10.769, "positions_angstrom": {"B": [[4.92, 0.06, 10.01], [0.72, 6.15, 0.93], [6.12, 7.92, 4.8], [7.21, 9.79, 6.08], [8.67, 0.07, 2.28], [7.79, 6.28, 1.14], [7.73, 1.28, 5.12], [8.62, 10.74, 8.1], [10.34, 10.66, 4.27], [1.98, 5.99, 4.87], [3.43, 4.16, 7.39], [8.39, 6.75, 9.66], [10.17, 1.61, 5.76], [8.03, 5.85, 3.45], [8.39, 5.36, 5.81], [10.03, 3.72, 6.99]], "N": [[6.99, 4.88, 3.43], [7.0, 5.08, 6.1], [9.41, 5.02, 6.83], [8.37, 7.31, 8.31], [6.05, 2.66, 1.93], [7.02, 0.04, 5.08], [0.99, 5.06, 4.86], [7.6, 9.94, 7.46], [9.4, 5.69, 9.61], [4.87, 0.37, 3.23], [10.68, 2.87, 5.98], [6.86, 8.37, 5.91], [7.78, 4.83, 0.84], [0.24, 0.4, 5.29], [4.13, 6.83, 10.06], [0.16, 1.06, 9.95], [5.24, 6.76, 4.62], [8.36, 1.19, 8.83]], "O": [[0.73, 1.89, 1.86], [2.64, 6.39, 3.72], [6.78, 2.78, 10.18], [7.36, 10.63, 2.35], [0.23, 7.44, 0.73], [4.37, 7.01, 1.99], [2.2, 0.22, 3.08], [9.5, 10.35, 3.37], [8.72, 6.03, 4.64], [9.23, 0.73, 1.28], [10.61, 5.12, 1.13], [7.47, 2.28, 4.24], [7.74, 7.14, 0.05], [2.08, 5.92, 0.9], [2.4, 3.58, 6.75], [1.22, 8.89, 6.25], [8.16, 6.73, 2.38], [4.8, 0.64, 0.48], [0.46, 6.91, 7.81], [5.03, 4.51, 0.26], [6.5, 2.8, 7.62], [6.14, 8.73, 3.67], [9.91, 10.26, 8.02], [4.61, 4.46, 6.72], [5.16, 3.73, 4.39], [2.6, 8.48, 0.79], [8.84, 1.33, 5.93], [3.53, 8.8, 3.84], [4.31, 9.64, 9.76], [0.55, 10.06, 1.22], [5.71, 8.01, 8.3], [1.58, 0.27, 7.7], [1.94, 2.55, 4.24], [3.04, 10.72, 5.48], [6.01, 5.2, 8.75], [2.97, 8.13, 8.04], [5.63, 0.69, 9.01], [2.49, 6.6, 6.05], [3.36, 2.26, 1.97], [10.14, 3.2, 8.26], [0.96, 9.23, 9.6], [9.5, 3.05, 10.7], [3.46, 4.45, 8.76]], "Si": [[9.75, 6.23, 8.01], [6.45, 3.29, 3.45], [3.96, 7.26, 3.55], [9.71, 2.14, 9.38], [6.44, 3.76, 0.64], [6.33, 10.33, 3.59], [0.51, 10.57, 8.84], [3.3, 7.01, 0.78], [1.4, 3.61, 5.39], [1.77, 7.58, 7.08], [7.15, 8.27, 7.62], [0.05, 0.8, 0.87], [1.62, 10.45, 6.19], [3.45, 10.39, 3.91], [1.07, 8.79, 0.4], [4.78, 1.48, 1.86], [4.62, 5.25, 9.63], [6.77, 1.83, 8.91], [9.37, 4.63, 0.18], [5.88, 5.19, 4.76], [6.12, 4.36, 7.36], [4.27, 8.19, 9.01], [2.04, 1.83, 2.82]]}}, "density": {"method": "The volume that VASP's r²SCAN+rVV10 gave after the learned potential's quench.", "known_error": "It was 4% from the measured density (root mean square) in 45 oxide glasses and dense films.", "g_per_cm3": 2.34}, "thermal_conductivity": {"method": "Calculated by the harmonic theory of Allen and Feldman, in r²SCAN+rVV10 without spin, by our plane-wave PAW DFT code. That relaxed the cell's atoms again at its volume, to 0.003 eV/Å, and found its force constants by perturbation theory, at 500 eV and Γ. They were interpolated to 4×4×4 wavevectors, with the long-ranged forces of the Born charges. A mode's diffusivity sums its couplings to the others by the heat flux, and we gave that sum's delta function a Gaussian's standard deviation of 1.9 meV, which is four spacings of the lower half of the modes. The modes have Bose–Einstein statistics, and the structure is frozen at every temperature. Anharmonicity, the long free paths of sound waves, any electrons' heat and a film's interfaces are left out.", "known_error": "It usually reads low, and it failed its check on films. For about 55 bulk oxide glasses at room temperature, it gave a median 0.8 of the measured value, and 0.65 to 1.1 for eight in ten. About a quarter of those were measured as diffusivities, which we multiplied by our own heat capacities. For 19 oxide and nitride films the median was 0.8 too, but that range was 0.5 to 1.6, and it predicted the changes between one laboratory's films no better than assuming none. In–Zn and In–Ga–Zn oxides read 0.45 to 0.75, and no oxide of Hf or Zr could be checked. Other temperatures are nearly unchecked, and the cold values can be much lower still, as Si₃N₄'s was at 100 K.", "at_300_k_w_per_m_k": 0.908, "along_x_y_and_z_at_300_k_w_per_m_k": [0.842, 0.893, 0.988], "by_temperature_w_per_m_k": {"100 K": 0.388, "150 K": 0.575, "200 K": 0.717, "250 K": 0.824, "300 K": 0.908, "400 K": 1.03, "500 K": 1.1, "600 K": 1.16}}, "dielectric_response": {"method": "Perturbation theory in r²SCAN+rVV10 by our DFT code, on a shifted 2×2×2 mesh, with the ions' part from the harmonic modes at Γ. One soft mode can dominate that part in a cell.", "known_error": "These weren't themselves checked against measurements. In 356 oxide cells both constants were a median 2% above those of a method in VASP, whose static constant erred by about 25% against measured oxides. That one was 1.6 to 1.8 times too high for five of nine films with much La or Zr, and only 0.4 to 0.6 of the four highest measured constants, those of Nb₂O₅, SrTa₂O₆, LaLuO₃ and a bismuth borate.", "electronic_dielectric_constant": 2.61, "static_dielectric_constant": 4.66, "mean_born_charges_e": {"B": 2.15, "N": -2.0, "O": -1.71, "Si": 3.26}}, "notes_on_the_results": {"caution": ["In this cell, as last relaxed in r²SCAN+rVV10 by our DFT code, boron has only two neighbours within 2 Å at 1 of 16 sites. The learned potential's fast quench often leaves such atoms, which a real glass needn't have. In r²SCAN+rVV10, cells with them typically have a harmonic mode at 1,800 to 2,100 cm⁻¹, which cells without them lack."]}, "run_times": ["r²SCAN+rVV10 relaxation, perturbation theory with a field and Allen–Feldman sums in our DFT code (100 atoms): 365 s on 16 vCPUs (AMD EPYC)."]}